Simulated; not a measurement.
{"formula": "Ti5Co6Zn", "space_group": "Immm", "property": "Bader charges", "method": {"name": "r²SCAN, with Bader's analysis of the density", "program": "our DFT code", "known_error": "In our tests on over 100 crystals, our DFT code's and VASP's mean charges of an element differed by 0.01 e in the median, and by about 0.3 e at most, in perchlorates, where our DFT code's match a calculation with all the electrons."}, "notes": ["Sites are numbered by element in the order of the structure's list, and are given only where an element's atoms differ by 0.05 e or more.", "A Bader charge is not an oxidation state: in a salt it's usually smaller, and in an alloy it also counts how the atoms share the space.", "Our own script averages the atoms' charges, and gives any maximum of the density on a bond between two like atoms of a non-metal or metalloid to those atoms.", "Electrons between the atoms, as in an electride, count as an atom's unless the density has a maximum there.", "The remaining notes are on the crystal's structure and ground state.", "r²SCAN puts the magnetic metals Cr, Fe and Co too low in energy beside many of their compounds, so one that has been made can seem unstable, most of all where that element is among its competing phases.", "r²SCAN can give a metal moments that are too large, or that the real one lacks, and can choose the wrong order."], "values": {"mean_charges_e": {"Ti": 1.35, "Co": -1.11, "Zn": -0.07}, "charges_of_unlike_sites_e": {"Co1": -1.06, "Co2": -1.14}, "mean_basin_volumes_Å3": {"Ti": 9.6, "Co": 15.7, "Zn": 13.1}}, "structure": {"cell": {"a": 4.18, "b": 5.931, "c": 12.545}, "sites": [["Ti", "2a", 0, 0, 0], ["Ti", "4i", 0, 0, 0.341], ["Ti", "4j", 0.5, 0, 0.1684], ["Co", "4h", 0, 0.2621, 0.5], ["Co", "8l", 0, 0.2443, 0.1706], ["Zn", "2d", 0.5, 0, 0.5]], "relaxed_in": "r²SCAN", "starting_structure": "a calculated one from the Alexandria database"}, "ground_state": {"method": "r²SCAN", "program": "our DFT code", "energy_above_hull_meV_per_atom": 2, "magnetic_order": "ferromagnetic"}, "run_times": {"this_property": ["Our DFT code, r²SCAN single point with Bader charges (12 atoms, 560 k-points, spin-polarised): 40 s on 16 vCPUs (AMD EPYC)."]}}